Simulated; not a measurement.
{"title": "the first reaction of Cl• near the Si–Si back bond of (*Ge)(*GeCl)(*Si)SiCl, on Si₀.₅Ge₀.₅(100)-(2×1), with one Cl on each dimer atom", "sort": "an etchant's first reaction at a bond", "process": "chemical etching, by neutral molecules or atoms in a vacuum, with no ions, light or solvent", "equation": "the surface + Cl(g) → Cl (on its neighbour Si42), with none of the surface's bonds parted", "notation": "A star marks an atom that is bound to the rest of the solid, a dot a dangling bond, and (g) one molecule or atom in the gas.", "surface": "Si₀.₅Ge₀.₅(100)-(2×1), with one Cl on each dimer atom.", "molecules": ["Cl, chlorine atom"], "method": {"slab": "The slab was cut from the bulk crystal, with 7 atomic layers and an H-capped back. The lowest 2 layers and their H are held. For this record DFT relaxed all but the 32 held atoms of the slab's 80 (Ge₂₈Si₂₈H₁₆Cl₈), in a periodic cell of 11.07 by 11.07 Å at 90° (1.22 nm²) that is 27.5 Å high.", "dft": "Plane-wave PAW DFT, with a cutoff of 510 eV (around which the plane waves fade out), a 2×2 mesh of k-points shifted from Γ by 0.5 and 0.5 of a step, Gaussian smearing of 0.01 eV and a dipole correction. Each gas is one molecule in a box, at the same cutoff. Structures were converged on r²SCAN+rVV10's own forces, to 0.03 eV/Å unless a doubt says otherwise, by our optimiser, in which a learned potential only chooses the next point. Each energy is then a single point with a search for lower electronic states, magnetic ones included. The values in HSE06-D3(BJ), rev-vdW-DF2 and RPBE are such single points on r²SCAN+rVV10's structures, and not those methods' own minima or saddles. RPBE has no dispersion term, so can put a state that dispersion binds, as it does a large adsorbed molecule, far too high.", "search": "Paths were searched with the potential PET-MAD (PET-MAD-S 1.6, learned from r²SCAN without spin), with D3(BJ) added. From 2 choices of reacting atoms it relaxed 110 poses with the bonds half made, tried to climb from 3 of them to saddles, and drove the bonds from 10 other starts, and found 11 paths, repeats included. The choices were of these sorts: at the reacting atom; at its neighbour. 4 of the lowest paths were then tried in DFT. The record gives one that runs downhill from the gas if there is one, and otherwise the lowest, preferring those without side reactions. Each saddle has a negative curvature in DFT, and was followed down on both sides. A lower path, or another reaction altogether, may exist. Any barrier between the gas and the path's start wasn't searched for in DFT. Beside those counts, a second search from 22 new starts, with another learned potential, offered DFT two further paths. Paths that begin after some other reaction were refused. DFT also relaxed 2 adsorbed forms that an earlier search had met on this surface, for this step or another. That gave the adsorbed complex.", "zero_point_terms": "They are harmonic, from the vibrations of 7 atoms at and around the reacting bonds, with all the others held.", "warnings": "The optimiser's points go through the program's interface for dynamics, which can warn of a trajectory's energy whenever the search jumps to an unrelated structure. A real change of electronic state at a given structure shows against its single point, and is then listed as a doubt."}, "known_errors": ["For five abstractions of H from silanes and germane by H or Br atoms in the gas, whose measured activation energies are 0.03 to 0.22 eV, r²SCAN+rVV10 and HSE06-D3(BJ) gave no barrier, and CCSD(T) on r²SCAN+rVV10's paths was 67% too low, so all missed our mark. The highest step of one atom's removal didn't predict the measured activation energies of eight whole etches of Si and SiO₂, and missed our mark. Three of those, all by halogens or their atoms, had a stage for which no path to a stable product was found, and the other five were off by 0.8 eV on average (about 80%).", "In a random 44 steps with a whole barrier, a harder search from another seed moved that by a mean 0.04 eV (3%), and lowered no highest saddle by over 0.05 eV, but in two it found only a barrier 0.3 or 0.5 eV (5 or 48%) higher. Of eight with a partial or stray path, it lowered one by 1.05 eV (75% of those barriers' mean). Of 11 with no barrier, it gave a saddle in one. ", "Energies are electronic ones, extrapolated to no smearing, with no zero-point, thermal or entropy terms and no spin–orbit coupling. They hold for this slab and coverage, and the slab's size wasn't varied for this case.", "Only this bond was searched, so the etchant may react more easily at another. "], "doubts": ["Semilocal DFT spreads an unpaired electron too widely, which usually lowers a radical's barriers, and can remove them.", "Spin–orbit coupling is left out. It lowers a free halogen atom more than a bound one, so energies from the gas are too low, slightly for Cl and most for I.", "The alloy is one random arrangement, with each layer half Ge and every dimer Si–Ge, whereas Ge gathers at a real face.", "Some of these results are doubtful; see the notes after them."], "reacting_bonds": {"mechanism_searched": "A search for the cleavage of just this bond found no path from the whole etchant and surface. So this one asked only for the radical's binding to either of its atoms, and the equation tells what followed.", "how_the_search_began": "at its neighbour", "bonds_to_form": ["Si42–Cl81"]}, "outcome": "One saddle was found on the path. The etchant first binds elsewhere (Si43–Cl81), so the path starts from there.", "values": [{"quantity": "barrier, from where the etchant first binds", "definition": "The energy of the saddle less that of the path's start.", "eV": {"r²SCAN+rVV10": 0.05, "HSE06-D3(BJ)": 0.07, "rev-vdW-DF2": 0.03, "RPBE": 0.02}, "agreement": "The slab's 3 methods with dispersion span 0.04 eV.", "zero_point_term_to_add_eV": {"r²SCAN+rVV10": -0.01}}, {"quantity": "saddle's energy from the gas", "definition": "The energy of the saddle less that of the reactants apart. It's negative where the saddle lies below the gas's level.", "eV": {"r²SCAN+rVV10": -1.46, "HSE06-D3(BJ)": -1.16, "rev-vdW-DF2": -1.7, "RPBE": -0.95}, "agreement": "The slab's 3 methods with dispersion agree on the sign, and span 0.54 eV, or 37% of r²SCAN+rVV10's value. RPBE, without dispersion, has the same sign as r²SCAN+rVV10.", "zero_point_term_to_add_eV": {"r²SCAN+rVV10": 0.0}}, {"quantity": "reverse barrier, for a part of the step", "definition": "The energy of the saddle less that of the path's end.", "eV": {"r²SCAN+rVV10": 0.04, "HSE06-D3(BJ)": 0.04, "rev-vdW-DF2": 0.02, "RPBE": 0.02}, "agreement": "The slab's 3 methods with dispersion span 0.02 eV.", "zero_point_term_to_add_eV": {"r²SCAN+rVV10": -0.01}}, {"quantity": "largest rise", "definition": "Each method's own largest rise from one state to a later one, between the reactants and the products, among the states that it calculated. In r²SCAN+rVV10 it's from the path's start to the saddle.", "eV": {"r²SCAN+rVV10": 0.05, "HSE06-D3(BJ)": 0.07, "rev-vdW-DF2": 0.03, "RPBE": 0.11}, "agreement": "The slab's 3 methods with dispersion span 0.04 eV.", "zero_point_term_to_add_eV": {"r²SCAN+rVV10": -0.01}}, {"quantity": "adsorption energy", "definition": "The energy of the adsorbed complex less that of the reactants apart. It's negative where the gas binds, before it reacts. Only places near the reacting sites were searched.", "eV": {"r²SCAN+rVV10": -0.42, "HSE06-D3(BJ)": -0.26, "rev-vdW-DF2": -0.58, "RPBE": 0.11}, "agreement": "The slab's 3 methods with dispersion agree on the sign, and span 0.32 eV, or 76% of r²SCAN+rVV10's value. RPBE, without dispersion, has the opposite sign to r²SCAN+rVV10.", "zero_point_term_to_add_eV": {"r²SCAN+rVV10": 0.01}}, {"quantity": "reaction energy", "definition": "The energy of the path's end less that of the reactants apart. It's negative where the step releases energy. The product is the minimum in which this path ends, and may not be the lowest.", "eV": {"r²SCAN+rVV10": -1.5, "HSE06-D3(BJ)": -1.2, "rev-vdW-DF2": -1.72, "RPBE": -0.97}, "agreement": "The slab's 3 methods with dispersion agree on the sign, and span 0.52 eV, or 35% of r²SCAN+rVV10's value. RPBE, without dispersion, has the same sign as r²SCAN+rVV10.", "zero_point_term_to_add_eV": {"r²SCAN+rVV10": 0.01}}], "notes": ["No rate is given, since the barrier or the vibrations that were calculated don't support one.", "HSE06-D3(BJ)'s values are less sure, since the program warned of the path's start and the path's end (gap may close).", "In HSE06-D3(BJ) the atoms' moments differ much from r²SCAN+rVV10's in the path's start and the path's end."], "states": {"about": "All of these are r²SCAN+rVV10's, unless a key names another method. An atom's number is its place in the cell, and a bonded neighbour is any atom within about 1.3 times the sum of the covalent radii, which at a saddle can be a mere contact. Energies count from the surface before the step, with any arriving gas far away. An imaginary wavenumber is from DFT's curvature along a direction that the optimiser's model gave, so its size is a lower limit. Bader's charges are left out where their basins were doubtful, and on a slab with covalent bonds between like atoms, where their signs can mislead. Löwdin's are on another scale, and are too positive by the electrons that their orbitals miss, as their mean shows. Atoms' moments are Hirshfeld's. A slab's gap and edges are those of the whole thin slab at its k-points, surface states and underside included, so they aren't the material's own. Those points omit Γ, so they can overstate even the slab's gap, and serve only to compare states. The dipole is the whole cell's, and is positive where its positive end is on top.", "in_order": [{"state": "the surface before the step", "is": "a minimum", "bonded_neighbours_Å": {"Si42": "Si49 2.36, Si37 2.37, Si34 2.38, Ge50 2.41"}, "loewdin_charges_e": {"Si42": 0.01, "mean of all atoms": 0.04}, "gap_eV": {"r²SCAN+rVV10": 1.48, "HSE06-D3(BJ)": 1.89}, "band_edges_from_the_vacuum_eV": {"r²SCAN+rVV10": {"highest_filled": -6.31, "lowest_empty": -4.83}, "HSE06-D3(BJ)": {"highest_filled": -6.61, "lowest_empty": -4.71}}, "dipole_e_Å": -0.9}, {"state": "the arriving gas", "is": "an atom of Cl", "bonded_neighbours_Å": {"Cl81": "none"}, "loewdin_charges_e": {"Cl81": 0.01, "mean of all atoms": 0.01}, "moments_muB": {"molecule": 1.0, "Cl81": 1.0}}, {"state": "the adsorbed complex", "is": "a minimum off the path, the lowest that was found with the gas whole, which may lie at another site", "energy_eV": -0.42, "lengths_Å": {"Cl81–Cl76": 2.84, "Cl81–Cl74": 2.94}, "bonded_neighbours_Å": {"Cl74": "Ge50 2.18", "Cl76": "Ge52 2.19", "Cl81": "none"}, "loewdin_charges_e": {"Cl74": -0.15, "Cl76": -0.12, "Cl81": -0.21, "mean of all atoms": 0.04}, "moments_muB": {"cell": 1.0, "Cl81": 0.61, "Cl76": 0.18, "Cl74": 0.14}, "gap_eV": {"r²SCAN+rVV10": 0.09, "HSE06-D3(BJ)": 0.61}, "dipole_e_Å": -0.97}, {"state": "the path's start", "is": "a minimum", "energy_eV": -1.51, "lengths_Å": {"Si42–Cl81": 2.98}, "bonded_neighbours_Å": {"Si42": "Si49 2.37, Si34 2.38, Si37 2.38, Ge50 2.42", "Cl81": "Si43 2.27"}, "loewdin_charges_e": {"Si42": 0.06, "Cl81": -0.31, "mean of all atoms": 0.04}, "gap_eV": {"r²SCAN+rVV10": 0.0, "HSE06-D3(BJ)": 0.14}, "dipole_e_Å": -1.0, "other_bonds_since_the_reactants": "Si43–Cl81 formed"}, {"state": "the saddle", "is": "a saddle", "energy_eV": -1.46, "lengths_Å": {"Si42–Cl81": 2.58}, "imaginary_wavenumber_per_cm": 78, "bonded_neighbours_Å": {"Si42": "Si49 2.37, Si34 2.38, Si37 2.47, Ge50 2.42, Cl81 2.58", "Cl81": "Si42 2.58, Si43 2.60"}, "loewdin_charges_e": {"Si42": 0.14, "Cl81": -0.36, "mean of all atoms": 0.04}, "gap_eV": {"r²SCAN+rVV10": 0.0, "HSE06-D3(BJ)": 0.0}, "dipole_e_Å": -1.02, "other_bonds_since_the_reactants": "Si43–Cl81 formed"}, {"state": "the path's end", "is": "a minimum", "energy_eV": -1.5, "lengths_Å": {"Si42–Cl81": 2.28}, "bonded_neighbours_Å": {"Si42": "Cl81 2.28, Si49 2.37, Si34 2.39, Si37 2.61, Ge50 2.42", "Cl81": "Si42 2.28"}, "loewdin_charges_e": {"Si42": 0.23, "Cl81": -0.32, "mean of all atoms": 0.04}, "gap_eV": {"r²SCAN+rVV10": 0.0, "HSE06-D3(BJ)": 0.11}, "dipole_e_Å": -1.01}]}, "structures": {"about": "Positions in Å of the reacting groups and the atoms that hold them, with the vacuum along +z. The minima and saddles are r²SCAN+rVV10's. The slab is periodic in its plane, so two bonded atoms may be printed a cell apart.", "the path's start": "Si34 5.55 8.30 12.67; Si37 8.27 5.55 12.40; Si42 6.96 6.84 13.91; Si43 4.28 9.58 14.25; Si49 6.07 5.04 15.16; Ge50 8.84 7.76 15.13; Cl81 5.31 8.36 15.87", "the saddle": "Si34 5.54 8.31 12.65; Si37 8.21 5.61 12.47; Si42 6.87 6.93 14.07; Si43 4.19 9.68 14.04; Si49 6.06 5.02 15.21; Ge50 8.86 7.76 15.16; Cl81 5.49 8.27 15.79", "the path's end": "Si34 5.53 8.31 12.68; Si37 8.15 5.67 12.52; Si42 6.78 7.02 14.27; Si43 4.10 9.77 13.89; Si49 6.06 4.98 15.24; Ge50 8.89 7.76 15.19; Cl81 5.62 8.15 15.88"}, "notes_on_the_results": {"doubts": ["In the path's start, the saddle and the path's end the total moment doesn't fit the number of electrons, since levels are partly filled over the k-points. That is no true spin state of one reacting site.", "In the adsorbed complex the gas has no covalent bond to the surface, but has taken 0.3 of an electron from it by Bader's charges, and the gap is only 0.09 eV. Semilocal DFT favours such a transfer, so that state is probably too low."]}, "run_times": ["search for the step's paths with the learned potential PET-MAD and D3(BJ), 2 runs (81 atoms): 1,025 to 2,288 s each on 16 vCPUs (AMD EPYC).", "starts for a second search with the learned potential PET-MAD and D3(BJ), 2 runs (81 atoms): 94 to 185 s each on 8 vCPUs (AMD EPYC).", "searches for saddles and their ends with a learned potential, and not DFT, 2 runs (81 atoms): 22 to 69 s each on one shared H100.", "single points on a second search's paths with the learned potential PET-MAD and D3(BJ), 2 runs (81 atoms): 38 to 51 s each on 4 vCPUs (AMD EPYC, Intel Xeon).", "r²SCAN+rVV10 relaxation, with the learned potential PET-MAD choosing the steps, 7 runs (80 to 81 atoms): 54 to 2,814 s each on 16 vCPUs (Intel Xeon, Intel Xeon 6975P-C).", "r²SCAN+rVV10 single point, with a search for lower electronic states, 10 runs (80 to 81 atoms): 100 to 510 s each on 16 vCPUs (AMD EPYC, Intel Xeon, Intel Xeon 6975P-C, Intel Xeon Platinum 8488C).", "r²SCAN+rVV10 relaxation of a molecule in the DFT code, with the learned potential PET-MAD choosing the steps (1 atoms): 75 s on 8 vCPUs (AMD EPYC).", "r²SCAN+rVV10 single point of a molecule in the DFT code, with a search for lower electronic states (1 atoms): 127 s on 8 vCPUs (AMD EPYC).", "r²SCAN+rVV10 search for saddles and their ends in the DFT code, with the learned potential PET-MAD choosing the steps, 3 runs (81 atoms): 2,133 to 15,160 s each on 16 vCPUs (AMD EPYC, Intel Xeon, Intel Xeon 6975P-C).", "search for the lowest product with the learned potential PET-MAD and D3(BJ) (81 atoms): 136 s on 16 vCPUs (Intel Xeon).", "rev-vdW-DF2 single point of a molecule in the DFT code, with a search for lower electronic states (1 atoms): 102 s on 8 vCPUs (AMD EPYC).", "RPBE single point of a molecule in the DFT code, with a search for lower electronic states (1 atoms): 35 s on 8 vCPUs (AMD EPYC).", "HSE06-D3(BJ) single point of a molecule in the DFT code, with a search for lower electronic states (1 atoms): 33 s on 8 vCPUs (AMD EPYC).", "rev-vdW-DF2 single point, with a search for lower electronic states, 2 runs (80 to 81 atoms): 73 to 199 s each on 16 vCPUs (AMD EPYC, Intel Xeon 6975P-C).", "RPBE single point, with a search for lower electronic states, 2 runs (80 to 81 atoms): 45 to 183 s each on 16 vCPUs (AMD EPYC, AMD EPYC 9755).", "HSE06-D3(BJ) single point, with a search for lower electronic states (80 atoms): 18 s on one H200.", "rev-vdW-DF2 single points on 3 structures in the DFT code, with a search for lower electronic states (81 atoms): 580 s on 16 vCPUs (Intel Xeon).", "RPBE single points on 3 structures in the DFT code, with a search for lower electronic states (81 atoms): 292 s on 16 vCPUs (Intel Xeon 6975P-C).", "HSE06-D3(BJ) single points on 3 structures in the DFT code, with a search for lower electronic states (81 atoms): 88 s on one H100.", "r²SCAN+rVV10 force constants by finite differences in the DFT code, 5 runs (80 to 81 atoms): 671 to 2,218 s each on 16 vCPUs (AMD EPYC 9755, Intel Xeon 6975P-C).", "r²SCAN+rVV10 force constants by finite differences in the DFT code (1 atoms): 80 s on 8 vCPUs (AMD EPYC).", "HSE06-D3(BJ) single point, with a search for lower electronic states (81 atoms): 22 s on one H100.", "search for open lines to the bond with the learned potential PET-MAD and D3(BJ) (81 atoms): 766 s on 16 vCPUs (AMD EPYC).", "r²SCAN+rVV10 search for a direct attack in the DFT code, with the learned potential PET-MAD choosing the steps, 5 runs (81 atoms): 2,140 to 8,806 s each on 16 vCPUs (AMD EPYC, Intel Xeon)."]}